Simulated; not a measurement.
{"film": "amorphous Ga–Zn oxide (Ga:Zn = 1:2)", "defect": "one added H", "method": "Plane-wave PAW DFT in VASP 6.6.1, with the potentials In_d, Ga_d_GW, Zn, O and H, at 450 eV, in a periodic amorphous cell of about 72 metal atoms, made self-consistent at the one k-point (¼, ¼, ¼). Each run begins with a rough one in PBEsol, which in a charged cell gives a BRMIX warning, as it starts from neutral atoms. Every run is a single point at a structure that r²SCAN relaxed in our DFT code, in a cell that a learned potential had quenched. A defect's structure is a minimum from a search about one site. It needn't be the lowest there, nor its charge the stable one. The cell has one defect for about 100 O, and a uniform background cancels any charge. Its O are matched to the perfect film's by the least movement, which also names any vacant site, and a distance from the defect is from the nearest of that site and its H. The O K edge is the absorption of X-rays by one O's 1s electron, in the dipole approximation, as the mean of three polarisations. The cell is made self-consistent, without spin, with a whole 1s electron or half of one taken from that O and from the cell, in the meta-GGA r²SCAN or LAK. With that density held, the empty levels are found at four special k-points. A line's energy is its level, plus the cost in total energy of the whole hole in the same functional, plus one constant for each method, which puts crystalline ZnO's highest peak at 537.6 eV, the median of seven published spectra, which span 1.1 eV. Lines are Gaussians, 1 eV wide at half height, and there are no vibrations or excitations of a second electron. Everything is for 528 to 548 eV. The edge is where the cross-section first reaches 0.25 Mb, the mean energy is weighted by it, and a peak is a maximum that stands out by 3% of the highest. An initial-state shift is the depth of r²SCAN's 1s level with no hole, less the mean in the perfect cell. For that, the levels of the half of the atoms that lie furthest from the defect are aligned with the perfect cell's. The O is the hydroxyl's, or at a vacancy the one within 4 Å whose level the vacancy changes most, up or down. It's compared with the O at the same site of the perfect film. A film's spectrum would be the mean over all its O. The initial-state shifts aren't corrected for the charged defect's periodic images or background. In, Ga and Zn count as bonded to O within 2.65, 2.35 and 2.5 Å, and to H within 2.45, 2.2 and 2.25, and H to O within 1.3.", "film's_making": "The film is modelled by 7 cubic, periodic and stoichiometric cells of 156 atoms, with no surface and no hydrogen of their own. A learned potential cooled each from a melt, at 30 K/ps from 1,900 to 700 K, at no pressure. Most compositions were cooled more slowly, but those like this one then tend to crystallise. 1 more of this film's cells was dropped for beginning to crystallise. r²SCAN relaxed the cells to zero pressure, though a cube keeps a shear stress of about 1 GPa, and aged them: it put a vacancy (neutral, and +2) or a proton at each O, or a hydride beside each metal atom, relaxed, undid that and relaxed again, and kept any form that was over 0.04 eV lower with no O–O or metal–metal bond. A wider search can still find lower ones. A sputtered or ALD film isn't made so, and its structure may differ.", "known_errors": "At three sites in r²SCAN with a whole hole, a 3×3×3 mesh in place of the four k-points changed the cross-section by 1% on average, and moved the edge and peaks by at most 0.1 eV, though a faint peak can come or go. No larger cell was tried, and no second code has repeated a spectrum.", "lab_check": "Six measured peaks of crystalline β-Ga₂O₃, In₂O₃ and Mg(OH)₂ were compared with our nearest ones. On the scale that we had fixed beforehand, from the highest peaks of ZnO and MgO, r²SCAN's with a whole hole were 1.0 eV off on average, or 30% of the peaks' spacing, which misses our bar of 15%. That matched different peaks of MgO, so after seeing the spectra we set the scale here on ZnO alone. On it the miss is 0.5 eV (15%) with a whole hole in either functional, which is no fresh test. Half a hole does as well on the oxides, but gives no separate first peak in the hydroxide. The heights weren't checked, and we found no measured spectrum of a film like these or of a defect.", "series": "O K edges: added H atoms in amorphous Ga–Zn oxide (Ga:Zn = 1:2)", "cell": {"name": "cell 1, site 108", "atoms_with_no_defect": "Ga24 Zn48 O84", "side_Å": 12.56, "film's_density_g/cm³": 5.14}, "charge": "+1", "hydrogen_is": "a hydroxyl", "atoms_within_4_Å_of_the_defect_or_described_below,_by_their_numbers_in_this_cell,_xyz_in_Å": "H 156: 0.00 0.00 0.00; O 80: -0.52 -0.49 -0.67; O 108: 0.39 1.60 1.08; Zn 46: 1.06 -1.38 -1.53; Zn 36: -1.30 0.91 -1.81; O 139: 2.31 -0.75 -0.01; Ga 6: -1.39 1.47 1.39; Zn 65: -2.03 -1.38 0.41; Zn 52: 2.25 0.94 0.91; O 128: -1.82 -0.21 2.00; O 86: 0.13 -2.53 1.36; O 148: -2.43 1.79 -0.18; Zn 37: -0.18 -1.31 2.86; O 131: 0.00 2.25 -2.23; Zn 61: 2.04 -2.09 1.39; O 90: 2.07 0.05 -2.66; Ga 18: 1.81 1.82 -2.23; O 113: 2.45 2.32 -0.58; Zn 24: 1.11 3.35 0.55; O 151: -3.53 -0.92 -0.76; O 79: 1.94 -0.98 3.05; O 153: 0.00 -1.78 -3.41; Zn 48: 3.69 -0.33 -1.32; O 136: -2.27 0.06 -3.27", "O": "atom 80", "is": "a hydroxyl's O", "neighbours_(and_how_many_O_each_metal_has)": "Zn at 1.97 Å (4 O), Zn at 2.01 Å (5 O), Zn at 2.05 Å (4 O); H at 0.980 Å", "from_the_defect_Å": 0.98, "in_the_perfect_film": "Zn at 1.88 Å (4 O), Zn at 1.89 Å (4 O), Zn at 1.90 Å (5 O)", "moved_from_there_Å": 0.1, "initial-state_shift_in_r²SCAN_eV": 1.16, "of_which_the_change_from_the_perfect_film_eV": 1.81, "absorption_in_the_perfect_film": {"cross-section_in_Mb_at_every_0.5_eV_from_528_eV": {"r²SCAN, whole hole": "0.00 0.00 0.00 0.00 0.00 0.02 0.06 0.17 0.34 0.52 0.64 0.68 0.75 0.82 0.84 0.89 1.02 0.99 0.85 0.77 0.67 0.60 0.62 0.59 0.46 0.41 0.44 0.45 0.39 0.37 0.41 0.42 0.40 0.37 0.37 0.39 0.37 0.33 0.31 0.31 0.32", "r²SCAN, half a hole": "0.00 0.00 0.00 0.00 0.02 0.05 0.12 0.23 0.36 0.49 0.56 0.62 0.69 0.74 0.79 0.93 1.11 1.15 1.13 1.00 0.85 0.79 0.80 0.72 0.61 0.60 0.61 0.52 0.46 0.48 0.50 0.50 0.47 0.46 0.48 0.45 0.40 0.37 0.36 0.36 0.35", "LAK, whole hole": "0.00 0.00 0.00 0.00 0.01 0.03 0.08 0.21 0.39 0.55 0.63 0.66 0.74 0.80 0.82 0.90 1.01 0.93 0.82 0.74 0.63 0.59 0.61 0.56 0.43 0.39 0.43 0.42 0.37 0.36 0.40 0.40 0.38 0.36 0.36 0.38 0.36 0.32 0.31 0.31 0.31"}, "peaks_in_eV_(and_Mb)": {"r²SCAN, whole hole": "536.2 (1.03), 541.3 (0.46), 543.4 (0.42)", "r²SCAN, half a hole": "536.5 (1.15), 543.1 (0.50)", "LAK, whole hole": "536.0 (1.01), 541.2 (0.44), 543.3 (0.41)"}, "edge_eV": {"r²SCAN, whole hole": 531.76, "r²SCAN, half a hole": 531.59, "LAK, whole hole": 531.62}, "mean_energy_eV": {"r²SCAN, whole hole": 538.53, "r²SCAN, half a hole": 538.79, "LAK, whole hole": 538.44}}, "absorption_with_the_defect": {"cross-section_in_Mb_at_every_0.5_eV_from_528_eV": {"r²SCAN, whole hole": "0.00 0.00 0.00 0.00 0.00 0.00 0.00 0.00 0.00 0.00 0.02 0.06 0.16 0.34 0.57 0.86 1.17 1.42 1.46 1.43 1.43 1.26 1.06 1.03 0.94 0.72 0.55 0.46 0.43 0.40 0.40 0.47 0.50 0.45 0.42 0.42 0.37 0.30 0.28 0.31 0.32", "r²SCAN, half a hole": "0.00 0.00 0.00 0.00 0.00 0.00 0.00 0.00 0.00 0.01 0.04 0.09 0.18 0.28 0.38 0.50 0.69 0.87 0.99 1.16 1.37 1.40 1.41 1.53 1.44 1.17 0.90 0.74 0.64 0.56 0.61 0.68 0.64 0.60 0.60 0.54 0.43 0.37 0.39 0.39 0.37", "LAK, whole hole": "0.00 0.00 0.00 0.00 0.00 0.00 0.00 0.00 0.00 0.00 0.02 0.06 0.16 0.33 0.57 0.87 1.18 1.40 1.45 1.43 1.42 1.23 1.02 1.00 0.94 0.71 0.54 0.45 0.41 0.39 0.38 0.44 0.48 0.44 0.41 0.41 0.38 0.32 0.28 0.29 0.31"}, "peaks_in_eV_(and_Mb)": {"r²SCAN, whole hole": "536.8 (1.47), 543.9 (0.50)", "r²SCAN, half a hole": "539.6 (1.54), 543.5 (0.68)", "LAK, whole hole": "536.8 (1.46), 544.0 (0.48)"}, "edge_eV": {"r²SCAN, whole hole": 534.28, "r²SCAN, half a hole": 534.37, "LAK, whole hole": 534.29}, "mean_energy_eV": {"r²SCAN, whole hole": 539.53, "r²SCAN, half a hole": 540.3, "LAK, whole hole": 539.5}}, "change_from_the_perfect_film_eV": {"edge": {"r²SCAN, whole hole": 2.51, "r²SCAN, half a hole": 2.78, "LAK, whole hole": 2.67}, "mean energy": {"r²SCAN, whole hole": 1.0, "r²SCAN, half a hole": 1.52, "LAK, whole hole": 1.06}}, "run_times": ["r²SCAN ground state, with core levels and field gradients, in VASP, 2 runs (156 to 157 atoms): 458 to 502 s each on 16 vCPUs (AMD EPYC).", "r²SCAN single point with a core hole, and its absorption at that density, in VASP, 2 runs (156 to 157 atoms): 1,779 to 1,851 s each on 16 vCPUs (AMD EPYC).", "r²SCAN single point with half a core hole, and its absorption at that density, in VASP, 2 runs (156 to 157 atoms): 1,078 to 1,338 s each on 16 vCPUs (AMD EPYC).", "LAK single point with a core hole, and its absorption at that density, in VASP, 2 runs (156 to 157 atoms): 1,186 to 3,590 s each on 16 vCPUs (Intel Xeon).", "LAK ground state, with core levels and field gradients, in VASP, 2 runs (156 to 157 atoms): 445 to 1,001 s each on 16 vCPUs (AMD EPYC, Intel Xeon)."]}